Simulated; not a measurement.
{"formula": "Pt3Ga", "space_group": "I4/mcm", "property": "Bader charges", "method": {"name": "r²SCAN, with Bader's analysis of the density", "program": "our DFT code", "known_error": "In our tests on over 100 crystals, our DFT code's and VASP's mean charges of an element differed by 0.01 e in the median, and by about 0.3 e at most, in perchlorates, where our DFT code's match a calculation with all the electrons."}, "notes": ["A Bader charge is not an oxidation state: in a salt it's usually smaller, and in an alloy it also counts how the atoms share the space.", "Our own script averages the atoms' charges, and gives any maximum of the density on a bond between two like atoms of a non-metal or metalloid to those atoms.", "Electrons between the atoms, as in an electride, count as an atom's unless the density has a maximum there.", "The values leave out spin–orbit coupling.", "The remaining notes are on the crystal's structure and ground state.", "A measured crystal that otherwise matches it is reported with a distortion to a lower symmetry, which the calculated one lacks."], "values": {"mean_charges_e": {"Pt": -0.33, "Ga": 1.0}, "mean_basin_volumes_Å3": {"Pt": 16.6, "Ga": 9.9}}, "structure": {"cell": {"a": 5.494, "c": 7.938}, "sites": [["Pt", "4a", 0, 0, 0.25], ["Pt", "8h", 0.206, 0.706, 0], ["Ga", "4b", 0, 0.5, 0.25]], "relaxed_in": "r²SCAN", "starting_structure": "a calculated one from the Materials Project"}, "ground_state": {"method": "r²SCAN", "program": "our DFT code", "energy_above_hull_meV_per_atom": 0, "magnetic_order": "none"}, "run_times": {"this_property": ["Our DFT code, r²SCAN single point with Bader charges (8 atoms, 9×9×9 k-mesh): 27 s on 4 vCPUs (AMD EPYC)."]}}